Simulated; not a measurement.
{"formula": "EuZnB5O10", "space_group": "P2_1/c", "property": "Bader charges", "method": {"name": "r²SCAN, with Bader's analysis of the density", "program": "our DFT code", "known_error": "In our tests on over 100 crystals, our DFT code's and VASP's mean charges of an element differed by 0.01 e in the median, and by about 0.3 e at most, in perchlorates, where our DFT code's match a calculation with all the electrons."}, "notes": ["Sites are numbered by element in the order of the structure's list, and are given only where an element's atoms differ by 0.05 e or more.", "A Bader charge is not an oxidation state: in a salt it's usually smaller, and in an alloy it also counts how the atoms share the space.", "Our own script averages the atoms' charges, and gives any maximum of the density on a bond between two like atoms of a non-metal or metalloid to those atoms.", "The remaining notes are on the crystal's structure and ground state.", "r²SCAN puts Eu's filled 4f levels too high, which narrows the gap of a compound of divalent Eu or closes it, and its volume can be 5% too small. It also binds trivalent Eu too weakly, by about 0.6 eV for each Eu atom beyond its usual error, in our test against measurement.", "Beside the open 4f shell of trivalent Ce, Eu or Yb, the gap in r²SCAN usually opens at the 4f levels, and was 4 to 8 times too narrow in our tests on five oxides.", "r²SCAN can choose the wrong magnetic order, or give one to a crystal that really has none."], "caution": "The crystal's structure or ground state is in some doubt; see the notes after the results.", "values": {"mean_charges_e": {"Eu": 2.2, "Zn": 1.43, "B": 2.43, "O": -1.58}, "charges_of_unlike_sites_e": {"O1": -1.62, "O2": -1.59, "O3": -1.51, "O4": -1.58, "O5": -1.58, "O6": -1.59, "O7": -1.62, "O8": -1.62, "O9": -1.5, "O10": -1.59}, "mean_basin_volumes_Å3": {"Eu": 14.5, "Zn": 9.4, "B": 1.3, "O": 12.4}}, "structure": {"cell": {"a": 8.659, "b": 7.607, "c": 12.462, "beta": 131.17}, "sites": [["Eu", "4e", 0.0489, 0.1835, 0.2384], ["Zn", "4e", 0.4832, 0.5883, 0.8749], ["B", "4e", 0.0905, 0.6738, 0.6063], ["B", "4e", 0.1519, 0.6002, 0.9976], ["B", "4e", 0.2751, 0.0304, 0.0542], ["B", "4e", 0.3452, 0.5766, 0.2604], ["B", "4e", 0.4805, 0.1875, 0.9139], ["O", "4e", 0.0248, 0.7273, 0.9824], ["O", "4e", 0.0887, 0.1043, 0.9174], ["O", "4e", 0.1157, 0.5506, 0.8794], ["O", "4e", 0.1988, 0.7092, 0.2314], ["O", "4e", 0.2365, 0.5302, 0.6483], ["O", "4e", 0.3124, 0.5348, 0.1293], ["O", "4e", 0.3175, 0.088, 0.8062], ["O", "4e", 0.3237, 0.6271, 0.5079], ["O", "4e", 0.4273, 0.1517, 0.4315], ["O", "4e", 0.4494, 0.1497, 0.1326]], "relaxed_in": "r²SCAN", "starting_structure": "a measured one from the Crystallography Open Database"}, "ground_state": {"method": "r²SCAN", "program": "our DFT code", "energy_above_hull_meV_per_atom": 0, "magnetic_order": "ferromagnetic", "kind_of_order_is_decided_in_this_method": false}, "notes_on_the_results": {"notes": ["The remaining notes are on the crystal's structure and ground state.", "Its Eu has a moment of about 6 μB, which marks it as trivalent, or nearly so. The real trivalent ion has no moment in its ground state, since its orbital moment, which is left out here, cancels its spin. r²SCAN also puts its one empty majority-spin 4f level at or just above the Fermi level, which closes any real gap or makes it far too narrow.", "The magnetic order is undecided, since the lowest states are too close to rank with confidence."]}, "run_times": {"this_property": ["Our DFT code, r²SCAN single point with Bader charges (68 atoms, 72 k-points, spin-polarised): 3.2 min on 16 vCPUs (AMD EPYC)."]}}